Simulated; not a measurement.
{"formula": "CuNpBr6", "space_group": "C2", "property": "magnetic ground state among collinear orders", "method": {"name": "r²SCAN+U+rVV10 (U = 3 eV on Cu)", "program": "dft", "known_error": "It can choose the wrong order, or give one to a crystal that really has none, and on three antiferromagnets of divalent Cu in our tests, r²SCAN with a U made the strongest coupling 1.3 to 1.9 times the measured one."}, "notes": ["The moments are spins alone, and a site's is that within a sphere whose radius is about 0.4 of its atom's shortest bond.", "A label such as Br1 counts that element's sites, in the structure's order.", "A partly filled 5f shell has several states in r²SCAN, and a calculation can end in one that is up to 0.1 eV per atom above the lowest, with another gap and another ranking of the magnetic orders.", "The moments on neptunium are the spins alone, without the orbital moment, which opposes the spin and is usually as large or larger. The real moments on neptunium, and their order, may be quite different, or they may vanish.", "r²SCAN puts the filled 5f levels of neptunium too high and the empty ones too low, so the real gap may be much wider than r²SCAN's, as it was by 1.5 to 2 eV in our tests of three dioxides."], "caution": "Some of these results are doubtful; see the notes after them.", "values": {"magnetic_order": "ferrimagnetic", "kind_of_order_is_decided_in_this_method": true, "net_moment_μB_per_formula_unit": 2.0, "magnetisation_T": 0.091, "site_moments_μB": {"Cu": -0.44, "Np": 2.9, "Br1": -0.1, "Br2": -0.06, "Br3": -0.1}, "list_of_orders": [{"order": "the ground state's order (spins opposed in all of the Cu–Np pairs at 3.56 Å, all at 6.24 Å and none of the Cu–Cu pairs at 6.77 Å)", "energy_meV_per_magnetic_atom": 0}, {"order": "spins opposed in all of the Cu–Np pairs at 3.56 Å, half at 6.24 Å and half of the Cu–Cu pairs at 6.77 Å", "energy_meV_per_magnetic_atom": 2.3}, {"order": "spins opposed in half of the Cu–Np pairs at 3.56 Å, none at 6.24 Å and half of the Cu–Cu pairs at 6.77 Å", "energy_meV_per_magnetic_atom": 21}]}, "structure": {"cell": {"a": 6.646, "b": 11.786, "c": 6.673, "beta": 102.83}, "sites": [["Cu", "2a", 0, 0, 0], ["Np", "2b", 0, 0.1049, 0.5], ["Br", "4c", 0.2097, 0.9381, 0.7709], ["Br", "4c", 0.2268, 0.2621, 0.7362], ["Br", "4c", 0.2189, 0.5873, 0.7527]], "relaxed_in": "r²SCAN+U+rVV10 (U = 3 eV on Cu)", "starting_structure": "a calculated one, made by putting other elements into a structure from the Materials Project or the Crystallography Open Database and relaxing it with the learned potential PET-OMat"}, "ground_state": {"method": "r²SCAN+U+rVV10", "program": "dft", "energy_above_hull_meV_per_atom": 33}, "notes_on_the_results": {"notes": ["By their coarse meshes of k-points, the list's energies can be several meV off.", "The crystal's relaxation moved far from the starting structure.", "This is the lowest state found from 18 collinear starts. The list's distances and energies, per Np, are from rougher runs with fewer k-points, on the structure relaxed from parallel spins. Some spins of a parallel start turned over by themselves, so there is no relaxed parallel state to compare with. One of the rougher runs did end with its spins parallel on Np with Cu opposed (0.3 μB on Cu), at +270 on the list's scale. The list leaves out further states, from +21 up.", "The electrons with a U may settle in several states, and this is the lowest that a search found in this cell.", "Its bands and formation energy have no values with spin–orbit coupling, since the further runs for that didn't find the crystal's gap again, even without the coupling.", "The sizes of their spin moments in μB with the coupling, and in brackets without it, are: Cu 0.42 (0.44), Np 2.73 (2.89), net 1.89 (2.00) per formula unit."]}}